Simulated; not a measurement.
{"formula": "Zr3Ni", "space_group": "P4/mmm", "property": "plasma frequency and Fermi velocity", "method": {"name": "r²SCAN", "program": "The DFT code and BoltzTraP2 26.3.1", "known_error": "In our tests on 28 metals, its plasma frequencies missed the measured ones by 13% in the median and were mostly too high, most of all in the magnets Fe and FeSn, at 1.7 and 2.6 times the measured."}, "notes": ["BoltzTraP2 interpolated the bands from 234 irreducible k-points. The sums over the Fermi surface are at 300 K, without spin–orbit coupling. The plasma frequency is Drude's, unscreened. All electrons are taken to have one mean free path λ, which isn't calculated. Correlations that make electrons heavier are left out."], "caution": "The crystal's structure or ground state is in some doubt; see the notes after the results.", "structure": {"cell": {"a": 3.223, "c": 7.536}, "sites": [["Zr", "1a", 0, 0, 0], ["Zr", "2h", 0.5, 0.5, 0.2884], ["Ni", "1b", 0, 0, 0.5]], "relaxed_in": "r²SCAN", "starting_structure": "a calculated one from the Alexandria database"}, "values": {"plasma_frequency_eV": 3.96, "rms_fermi_velocity_1e5_m_per_s": 3.81, "resistivity_times_mean_free_path_1e-16_ohm_m2": 12.9, "lowest_plasma_frequency_eV": 3.82, "highest_plasma_frequency_eV": 4.04, "resistivity_times_mean_free_path_along_best_axis_1e-16_ohm_m2": 12.7, "resistivity_times_mean_free_path_along_worst_axis_1e-16_ohm_m2": 13.1}, "ground_state": {"method": "r²SCAN", "program": "dft", "energy_above_hull_meV_per_atom": 60, "magnetic_order": "none"}, "notes_on_the_results": {"notes": ["The plasma frequency is 4.04 eV in the ab plane and 3.82 along c, with a root mean square of 3.96. On their own k-mesh, these sums have 0.81 states per eV and atom at the Fermi level.", "The resistivity times λ is 12.7 × 10⁻¹⁶ Ω m² in the ab plane and 13.1 along c, with a harmonic mean of 12.9.", "The remaining notes are on the crystal's structure and ground state.", "Another structure of this formula, one built by analogy with a form of Zr₃Fe, in space group Cmcm, lies 55 meV per atom below the crystal."]}, "run_times": {"this_property": ["r²SCAN single point with band energies, 3 runs (4 atoms, 576 k-points): from 15 s (bands at 105 k-points) to 24 s (bands at 320 k-points) on 4 vCPUs (Intel Xeon), summing to 57 s.", "BoltzTraP2, band interpolation and Boltzmann transport, 2 runs (4 atoms, 6 bands): 5 s (105 irreducible k-points) and 6 s (234 irreducible k-points) on 4 vCPUs (AMD EPYC).", "Together these used 4.5 vCPU-minutes."]}}